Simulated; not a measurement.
{"formula": "Ni3Ti3Te2O16", "space_group": "Cm", "property": "Bader charges", "method": {"name": "r²SCAN+U (U = 2.4 eV on Ni and 1.4 eV on Ti), with Bader's analysis of the density", "program": "our DFT code", "known_error": "In our tests on over 100 crystals, our DFT code's and VASP's mean charges of an element differed by 0.01 e in the median, and by about 0.3 e at most, in perchlorates, where our DFT code's match a calculation with all the electrons."}, "notes": ["Sites are numbered by element in the order of the structure's list, and are given only where an element's atoms differ by 0.05 e or more.", "A Bader charge is not an oxidation state: in a salt it's usually smaller, and in an alloy it also counts how the atoms share the space.", "Our own script averages the atoms' charges, and gives any maximum of the density on a bond between two like atoms of a non-metal or metalloid to those atoms.", "The values leave out spin–orbit coupling.", "The remaining notes are on the crystal's structure and ground state.", "In our tests on oxides of divalent Mn or Ni, the gap in r²SCAN with a U was mostly too narrow, by up to 1.8 eV.", "r²SCAN+U can choose the wrong magnetic order, or give one to a crystal that really has none."], "caution": "The crystal's structure or ground state is in some doubt; see the notes after the results.", "values": {"mean_charges_e": {"Ni": 1.44, "Ti": 2.38, "Te": 3.43, "O": -1.14}, "charges_of_unlike_sites_e": {"Ni1": 1.36, "Ni2": 1.48, "O1": -1.13, "O2": -1.01, "O3": -1.14, "O4": -1.24, "O5": -0.92, "O6": -1.04, "O7": -1.19, "O8": -1.15, "O9": -1.22, "O10": -1.2, "O11": -1.17, "O12": -1.15}, "mean_basin_volumes_Å3": {"Ni": 8.3, "Ti": 6.9, "Te": 8.6, "O": 13.3}}, "structure": {"cell": {"a": 10.315, "b": 5.848, "c": 9.12, "beta": 90.9}, "sites": [["Ni", "2a", 0, 0, 0], ["Ni", "4b", 0.0824, 0.2536, 0.5023], ["Ti", "2a", 0.3303, 0, 0.5121], ["Ti", "4b", 0.2579, 0.2512, 0.0043], ["Te", "2a", 0.5099, 0, 0.7782], ["Te", "2a", 0.8461, 0, 0.2832], ["O", "2a", 0.0089, 0, 0.3867], ["O", "2a", 0.1632, 0, 0.5951], ["O", "2a", 0.1769, 0, 0.093], ["O", "2a", 0.3546, 0, 0.9005], ["O", "2a", 0.5058, 0, 0.4069], ["O", "2a", 0.6468, 0, 0.6306], ["O", "2a", 0.6979, 0, 0.1421], ["O", "2a", 0.8231, 0, 0.895], ["O", "4b", 0.0891, 0.2639, 0.8904], ["O", "4b", 0.2687, 0.2619, 0.397], ["O", "4b", 0.4066, 0.2767, 0.1432], ["O", "4b", 0.4249, 0.2145, 0.6444]], "relaxed_in": "r²SCAN+U (U = 2.4 eV on Ni and 1.4 eV on Ti)", "starting_structure": "a calculated one from the Alexandria database"}, "ground_state": {"method": "r²SCAN+U", "program": "our DFT code", "energy_above_hull_meV_per_atom": 123, "magnetic_order": "ferromagnetic", "kind_of_order_is_decided_in_this_method": false}, "notes_on_the_results": {"notes": ["The remaining notes are on the crystal's structure and ground state.", "The magnetic order is undecided, since the lowest states are too close to rank with confidence."]}, "run_times": {"this_property": ["Our DFT code, r²SCAN+U single point with Bader charges (24 atoms, 160 k-points, spin-polarised): 1.9 min on 16 vCPUs (AMD EPYC)."]}}